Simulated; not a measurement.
{"formula": "Ti4VMn5", "space_group": "P4/mmm", "property": "orbital make-up of the electronic states", "method": {"name": "r²SCAN, with Löwdin's projections of the states", "program": "our DFT code", "known_error": "In our tests on 61 crystals, our DFT code and VASP agreed within 0.05 eV on a centre and 1 point on a share nine times in ten, but another choice of orbitals often changes a share by 10 to 60% of itself, and typically moves a centre by 0.1 eV, or by 0.3 for an early metal's d and 0.7 for a metal's p."}, "notes": ["Our DFT code projects the states on free atoms' orbitals, made orthogonal by Löwdin's method, and our own script averages over energy, so counts and shares are approximate.", "A shell's centre is the mean energy of the middle 80% of its filled states, over all its element's atoms, and its marks are the means around their 10% and 90% points. Its count includes its share of the bonds, so a formally empty shell has one too.", "Energies are from the Fermi level, and states are counted down to −12 eV, or −17 for Ti 3d and V 3d. A shell may have gaps between its marks, so its centre is a mean and needn't be a level. Weight in a distant band can pull a mark far out, and the centre too.", "Densities of states are of both spins, and are converged to about 5%, except beside narrow peaks and in dips. Those at the Fermi level are averaged over about 0.1 eV, so beside a steep edge they take in its tail.", "The rest of the states lies in shells that aren't named, such as most elements' outer s, or in no orbital, as between the atoms. Most metals' empty p shells aren't projected on, so their neighbours' counts and shares take in part of that weight.", "The remaining notes are on the crystal's structure and ground state.", "r²SCAN can give a metal moments that are too large, or that the real one lacks, and can choose the wrong order."], "structure": {"cell": {"a": 3.008, "c": 15.14}, "sites": [["Ti", "2g", 0, 0, 0.2019], ["Ti", "2g", 0, 0, 0.3951], ["V", "1a", 0, 0, 0], ["Mn", "1d", 0.5, 0.5, 0.5], ["Mn", "2h", 0.5, 0.5, 0.0945], ["Mn", "2h", 0.5, 0.5, 0.2987]], "relaxed_in": "r²SCAN", "starting_structure": "a calculated one from the Alexandria database"}, "values": {"filled_shells": {"Ti 3d": {"electrons_per_atom": 3.0, "centre_eV": -1.75, "lower_mark_eV": -3.4, "upper_mark_eV": -0.4}, "V 3d": {"electrons_per_atom": 3.9, "centre_eV": -1.94, "lower_mark_eV": -3.5, "upper_mark_eV": -0.6}, "Mn 3d": {"electrons_per_atom": 5.9, "centre_eV": -2.01, "lower_mark_eV": -3.3, "upper_mark_eV": -0.6}}, "states_at_the_fermi_level_per_eV_per_atom": 0.75, "mean_states_per_eV_per_atom_in_ranges_from_the_fermi_level": {"−1.5 to 0 eV": 1.22, "−0.3 to 0 eV": 0.87, "0 to 0.3 eV": 0.72, "0 to 1.5 eV": 0.76}, "shares_at_the_fermi_level_percent": {"Mn 3d": 48, "Ti 3d": 30, "V 3d": 5, "the rest": 17}, "states_at_the_fermi_level_per_eV_per_atom_of_its_element": {"Ti 3d": 0.56, "V 3d": 0.34, "Mn 3d": 0.73}}, "ground_state": {"method": "r²SCAN", "program": "our DFT code", "energy_above_hull_meV_per_atom": 1, "magnetic_order": "ferrimagnetic"}, "notes_on_the_results": {"notes": ["Within 1.5 eV of the Fermi level the density of states, per eV and atom and averaged over about 0.1 eV, is highest (1.56) at −1.40 eV. Within 1.5 eV of the Fermi level it is lowest (0.53) at +0.60 eV."]}, "run_times": {"this_property": ["Our DFT code, r²SCAN single point with density of states (10 atoms, 432 k-points, 2,420-point k-mesh for the density of states, spin-polarised): 62 s on 16 vCPUs (AMD EPYC)."]}}